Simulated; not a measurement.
{"formula": "CoGa2S4", "space_group": "I-42m", "property": "phonon spectrum", "method": {"name": "harmonic phonons by finite displacements in r²SCAN", "program": "The DFT code for the forces and phonopy 4.13 for the interpolation, with our own scripts for the force constants and sums", "known_error": "In our tests of r²SCAN on magnetic insulators, mostly with a U, the highest optical frequency at Γ, without any longitudinal shift, was typically 1% from the measured one and at worst 35% (17 crystals), and the entropy, which lacks the spins' part, up to 22% too low (4)."}, "notes": ["The force constants are from frozen waves at 6 distinct wavevectors, on a superlattice that is at least 10 Å across.", "Its magnetic state has less symmetry than its space group, as has any distortion that comes with it, which can split modes, and where it makes two kinds of one named point, the softer is listed.", "The LO–TO splitting is from Born charges and ε∞ found by perturbation theory with PBEsol+U, on the crystal as relaxed in PBEsol+U, with a U of 3.32 eV on Co, so the longitudinal modes and the highest frequency are less sure than the rest.", "The optical frequencies at Γ are without the shift of the longitudinal modes.", "The sums over the modes are given whether or not the crystal survives to each temperature, and leave out anharmonicity, thermal expansion and the spins' part.", "An instability between the calculated wavevectors could be missed, as could a weak one to a uniform strain.", "The Debye temperature is that of a Debye spectrum with the same mean frequency, and can lie far from the usual one, which rests on the sound waves.", "The dispersion's lines are in the reciprocal axes of the conventional cell, and run from Γ up to the wave that doubles the primitive cell. A point with * is interpolated, which is least sure for the lowest branches, and can make a real mode imaginary. At ζ = 0 the longitudinal modes have their shift for that direction. The moments make some equivalent directions unlike. Each line is only one of those, and its indices don't say which.", "Wavevectors q are in the reciprocal axes of the conventional cell.", "The remaining notes are on the crystal's structure and ground state.", "r²SCAN can choose the wrong magnetic order, or give one to a crystal that really has none."], "caution": "The crystal's structure or ground state is in some doubt; see the notes after the results.", "structure": {"cell": {"a": 5.18, "c": 10.723}, "sites": [["Co", "2a", 0, 0, 0], ["Ga", "4d", 0, 0.5, 0.25], ["S", "8i", 0.2438, 0.2438, 0.3787]], "relaxed_in": "r²SCAN", "starting_structure": "a calculated one from the Alexandria database"}, "values": {"has_imaginary_modes": false, "highest_frequency_cm-1": 390, "optical_frequencies_at_gamma_cm-1": [114, 114, 119, 154, 154, 176, 224, 278, 278, 300, 329, 329, 336, 337, 340, 340, 346, 369], "highest_longitudinal_frequency_at_gamma_cm-1": 387, "frequencies_at_zone_boundary_cm-1": {"q = (1/2, 0, 1/2)": [68, 93, 104, 115, 119, 127, 134, 146, 167, 233, 250, 274, 286, 327, 332, 341, 344, 347, 352, 366, 370], "q = (1/2, 1/2, 0)": [68, 72, 80, 91, 103, 112, 119, 152, 187, 260, 266, 277, 288, 320, 327, 336, 341, 342, 343, 362, 375], "q = (0, 0, 1)": [74, 74, 102, 102, 106, 108, 140, 143, 143, 239, 276, 278, 278, 329, 329, 342, 343, 347, 349, 352, 390]}, "dispersion_cm-1": {"(ζ, 0, 0)": {"ζ = 0": [0, 0, 0, 114, 119, 120, 154, 154, 176, 224, 278, 279, 300, 329, 336, 337, 339, 340, 346, 369, 370], "ζ = 1/4*": [49, 58, 69, 108, 124, 131, 138, 145, 177, 225, 269, 276, 294, 329, 333, 338, 343, 344, 348, 367, 372], "ζ = 1/2*": [78, 88, 93, 112, 123, 129, 141, 142, 166, 232, 252, 275, 284, 326, 332, 340, 346, 347, 352, 364, 372], "ζ = 3/4*": [80, 87, 96, 103, 108, 127, 144, 145, 147, 241, 255, 279, 280, 329, 331, 340, 346, 347, 350, 362, 377], "ζ = 1": [74, 74, 102, 102, 106, 108, 140, 143, 143, 239, 276, 278, 278, 329, 329, 342, 343, 347, 349, 352, 390]}, "(ζ, ζ, 0)": {"ζ = 0": [0, 0, 0, 114, 119, 120, 154, 154, 176, 224, 278, 279, 300, 329, 336, 337, 339, 340, 346, 369, 370], "ζ = 1/8*": [28, 38, 58, 109, 120, 129, 146, 147, 178, 225, 274, 277, 298, 328, 336, 337, 340, 343, 345, 368, 373], "ζ = 1/4*": [50, 74, 96, 98, 117, 128, 129, 142, 181, 232, 270, 275, 292, 327, 334, 335, 337, 346, 348, 365, 375], "ζ = 3/8*": [63, 85, 92, 96, 102, 116, 117, 149, 185, 247, 273, 274, 288, 323, 331, 333, 340, 342, 346, 363, 375], "ζ = 1/2": [68, 72, 80, 91, 103, 112, 119, 152, 187, 260, 266, 277, 288, 320, 327, 336, 341, 342, 343, 362, 375]}, "(0, 0, ζ)": {"ζ = 0": [0, 0, 0, 114, 114, 119, 154, 154, 179, 224, 278, 278, 301, 329, 329, 336, 337, 340, 340, 369, 387], "ζ = 1/4*": [25, 25, 35, 113, 113, 117, 153, 153, 174, 227, 278, 278, 297, 329, 330, 337, 339, 340, 340, 368, 387], "ζ = 1/2*": [48, 48, 67, 110, 110, 113, 149, 149, 163, 233, 278, 278, 288, 329, 330, 339, 341, 341, 344, 363, 388], "ζ = 3/4*": [66, 66, 94, 105, 106, 108, 145, 145, 149, 237, 278, 278, 279, 329, 329, 342, 342, 343, 347, 357, 390], "ζ = 1": [74, 74, 102, 102, 106, 108, 140, 143, 143, 239, 276, 278, 278, 329, 329, 342, 343, 347, 349, 352, 390]}}, "density_of_states": {"bin_width_cm-1": 20, "percent_of_modes": [0, 0, 1, 6, 6, 12, 6, 6, 3, 1, 0, 3, 4, 8, 5, 0, 14, 14, 9, 0]}, "mean_frequency_cm-1": 231, "mean_frequency_by_element_cm-1": {"Co": 185, "Ga": 180, "S": 268}, "debye_temperature_of_the_mean_frequency_K": 444, "widest_gap_cm-1": 33, "branch_groups": [{"branches": 9, "range_cm-1": [0, 191], "kinetic_energy_percent": {"Ga": 45, "S": 34, "Co": 21}}, {"branches": 4, "range_cm-1": [224, 301], "kinetic_energy_percent": {"S": 65, "Ga": 19, "Co": 17}}, {"branches": 8, "range_cm-1": [320, 390], "kinetic_energy_percent": {"S": 79, "Ga": 15}}], "zero_point_energy_meV_per_atom": 43.0, "vibrational_free_energy_meV_per_atom": {"50 K": 43, "100 K": 40, "200 K": 26, "298 K": 2, "600 K": -112, "1000 K": -321}, "vibrational_entropy_J_per_K_mol_atoms": {"50 K": 2.4, "100 K": 8.1, "200 K": 19.0, "298 K": 27.3, "600 K": 43.7, "1000 K": 56.2}, "isochoric_heat_capacity_J_per_K_mol_atoms": {"50 K": 5.1, "100 K": 11.8, "200 K": 19.4, "298 K": 22.1, "600 K": 24.2, "1000 K": 24.7}, "isochoric_specific_heat_at_298_K_J_per_g_K": 0.474, "mean_on_site_force_constant_N_per_m": {"Co": 150, "Ga": 177, "S": 155}, "rms_displacement_along_one_axis_at_298_K_Å": {"Co": 0.095, "Ga": 0.092, "S": 0.094}, "rms_displacement_along_one_axis_at_0_K_Å": {"Co": 0.046, "Ga": 0.043, "S": 0.051}, "rms_displacement_by_axis_at_298_K_Å": {"Co": {"c": 0.089, "perpendicular to c": 0.099}, "Ga": {"c": 0.096, "perpendicular to c": 0.089}, "S": {"c": 0.092, "perpendicular to c": 0.094}}}, "ground_state": {"method": "r²SCAN", "program": "dft", "energy_above_hull_meV_per_atom": 6, "magnetic_order": "antiferromagnetic"}, "notes_on_the_results": {"notes": ["The zone's boundary is listed only where a wave doubles the cell. The softest mode there has 42% of its kinetic energy on Ga, 34% on S and 25% on Co.", "The forces are those of its calculated antiferromagnetic order at 0 K.", "The remaining notes are on the crystal's structure and ground state.", "The crystal lies 6 meV per atom above another structure of this formula, one from the Materials Project in space group I-4.", "Without a U, the gap in r²SCAN of a compound with moments on an open d shell can be several times too narrow."]}, "run_times": {"this_property": ["r²SCAN single point, 98 runs (spin-polarised): from 14 s (14 atoms, 96 k-points) to 78 s (28 atoms, 48 k-points) on 16 vCPUs, summing to 57 min.", "PBEsol+U single point, 4 runs (14 atoms, spin-polarised): from 6 s (25 k-points, light settings) to 19 s (30 k-points) on 4 vCPUs, summing to 47 s.", "PBEsol+U single point (14 atoms, 144 k-points, spin-polarised): 12 s on 16 vCPUs (AMD EPYC).", "PBEsol+U search for the lowest filling of the orbitals, 2 runs (14 atoms, 15 k-points, spin-polarised, light settings): 18 to 22 s each on 4 vCPUs (Intel Xeon).", "PBEsol+U relaxation (14 atoms, 30 k-points, spin-polarised, 5 steps): 9 s on 16 vCPUs (AMD EPYC).", "PBEsol+U single point with band energies, 3 runs (14 atoms, 144 k-points, spin-polarised): from 10 s (bands at 11 k-points) to 21 s (bands at 78 k-points) on 16 vCPUs (AMD EPYC), summing to 48 s.", "PBEsol+U DFPT permittivity and Born charges with their ground state (14 atoms, 64 k-points, further k-points of its own for the field's response, spin-polarised): 55 s on 16 vCPUs (AMD EPYC).", "phonopy, phonon spectrum and thermal properties from given force constants (7 atoms): 3 s on 4 vCPUs (AMD EPYC).", "phonopy, phonon density of states from given force constants (7 atoms): 3 s on 4 vCPUs (AMD EPYC).", "phonopy, phonon dispersion from given force constants (7 atoms): 2 s on 4 vCPUs (AMD EPYC).", "Together these used 16 vCPU-hours."]}}